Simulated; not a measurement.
{"formula": "Sr6MgW4O18", "space_group": "P1", "property": "refractive index and optical absorption", "method": {"name": "r²SCAN+U by independent particles, moved to HSE06's gap, without excitons, local fields, phonons or spin–orbit coupling", "program": "dft", "known_error": "In our tests on 54 crystals with direct gaps over 1.2 eV, it missed the refractive index measured below the gap by 3% on average, while Abbe numbers were about a quarter too high, and absorption near the edge was often only half the measured."}, "notes": ["If p, d or f levels of W form a band edge, spin–orbit coupling mixes them, which can brighten a weak or forbidden transition, though not one that parity forbids, and can shrink the spread between polarisations.", "The onsets share the error of HSE06's gap. In our tests on 150 semiconductors to which it gave 1 to 4 eV, HSE06 missed the measured gap by 0.3 eV on average, and was up to about 1 eV too narrow in ionic ones.", "Coordinates of k are in the reciprocal axes of the conventional cell.", "The remaining notes are on the crystal's structure and ground state.", "A U works against bonds between atoms of Mo or W, and favours moments in their place. There are such bonds in this crystal, whose energy above the hull may therefore be much too high, unless the competing phases have them too.", "In our tests on oxides, the gap in r²SCAN with a U missed measured ones by 0.5 eV on average, and was about as often too wide as too narrow.", "With spin–orbit coupling a gap in r²SCAN+U is usually too narrow, so it needn't be nearer the real one than the gap without."], "caution": "Some of these results are doubtful; see the notes after them.", "values": {"refractive_index_at_long_wavelengths": 2.06, "electronic_permittivity": 4.23, "refractive_index_at_589_nm": 2.21, "refractive_index_at_589_nm_by_polarisation": {"at 37° from a": 2.1, "at 40° from b": 2.11, "at 37° from c": 2.41}, "birefringence_at_long_wavelengths": 0.145, "birefringence_at_589_nm": 0.313, "abbe_number": null, "onset_of_direct_absorption_at_1_per_μm_eV": 2.06, "onset_above_band_gap_eV": 0.06, "onset_of_direct_absorption_at_10_per_μm_eV": 3.6, "direct_absorption_at_589_nm_per_μm": 1.9, "efficiency_of_an_ideal_solar_cell_0.5_μm_thick_by_direct_absorption_percent": 13.8}, "structure": {"cell": {"a": 6.977, "b": 6.936, "c": 8.884, "alpha": 78.72, "beta": 80.02, "gamma": 86.72}, "sites": [["Sr", "1a", 0, 0, 0], ["Sr", "1a", 0.0637, 0.8997, 0.4338], ["Sr", "1a", 0.2715, 0.4899, 0.2417], ["Sr", "1a", 0.4422, 0.1686, 0.6821], ["Sr", "1a", 0.5749, 0.6673, 0.5469], ["Sr", "1a", 0.6758, 0.4129, 0.9401], ["Mg", "1a", 0.7871, 0.553, 0.2281], ["W", "1a", 0.1397, 0.6142, 0.8136], ["W", "1a", 0.5127, 0.9273, 0.1339], ["W", "1a", 0.6306, 0.1252, 0.3152], ["W", "1a", 0.9932, 0.4019, 0.5971], ["O", "1a", 0.0196, 0.6027, 0.0147], ["O", "1a", 0.0611, 0.3166, 0.808], ["O", "1a", 0.1238, 0.2088, 0.5154], ["O", "1a", 0.2197, 0.5712, 0.5735], ["O", "1a", 0.2153, 0.8664, 0.7653], ["O", "1a", 0.2429, 0.8728, 0.1545], ["O", "1a", 0.3804, 0.4973, 0.823], ["O", "1a", 0.6301, 1.0399, 0.9394], ["O", "1a", 0.438, 0.2163, 0.1594], ["O", "1a", 0.4232, 0.922, 0.3783], ["O", "1a", 0.5486, 0.3649, 0.3948], ["O", "1a", 0.5684, 0.6496, 0.1118], ["O", "1a", 0.7607, 0.8628, 0.2313], ["O", "1a", 0.7035, 0.0063, 0.5095], ["O", "1a", 0.7418, 0.3422, 0.6678], ["O", "1a", 0.8421, 0.2534, 0.1813], ["O", "1a", 0.9363, 0.557, 0.4088], ["O", "1a", 0.9056, 0.6513, 0.7209]], "relaxed_in": "r²SCAN+U (U = 3 eV on W)", "starting_structure": "a calculated one from the Materials Project"}, "ground_state": {"method": "r²SCAN+U", "program": "dft", "energy_above_hull_meV_per_atom": 126, "magnetic_order": "none"}, "notes_on_the_results": {"notes": ["Every transition is moved up by 0.41 eV, which makes the least direct gap 2.05 eV, as in HSE06. The band gap in HSE06 is 2.00 eV, and without phonons nothing is absorbed between the two.", "The transition across r²SCAN+U's least direct gap, at a point near k = (0, 0.33, 0.17), is forbidden or nearly so: its Kane energy 2|p|²/m is under 0.01 eV. The first transition at that point whose mean Kane energy is 1 eV or more lies 1.67 eV higher.", "Some polarisation reaches 1 per μm at 2.05 eV, and at 2.21 eV all of them do, a spread of 0.17 eV. The first polarisation lies at 44° from a and the last at 36° from b, 82° apart.", "Up to 9 eV, the mean ε₂, smoothed by 0.1 eV, has 5 peaks, of which the lowest in energy and the most prominent are 0.43 at 2.2 eV, 3.9 at 3.7 eV, 4.2 at 5.8 eV and 3.2 at 7.2 eV.", "Light of 589 nm lies above the direct gap, so the index there is the real part of a complex one, which we haven't tested and which can change fast with the wavelength. The mean index rises by 0.0062 from 656 to 486 nm, for an Abbe number of 195.7, which doesn't count, since the crystal absorbs at or near those wavelengths.", "Sunlight (AM1.5G) offers 14.6 mA/cm² above the band gap of 2.00 eV, of which a film 500 nm thick on a mirror, with no reflection at its front, absorbs 8.9. With only the radiative loss of a perfect absorber with that gap, a film's efficiency would be 13.8%.", "Spin–orbit coupling, which is left out, narrows the band gap by 0.07 eV, and may move the onsets by as much.", "The remaining notes are on the crystal's structure and ground state.", "The crystal's relaxation moved far from the starting structure.", "Started from a learned potential's guess instead, DFT relaxes the crystal into another form, with space group P1 and 14.52 Å³ per atom, which is 7 meV per atom lower.", "Another structure of this formula, one from the Materials Project in space group P1 too but with its atoms arranged differently, lies 15 meV per atom below the crystal.", "The lowest calculated mixture of competing phases rests on the fitted energy of W, with which that metal's compounds are usually off by 0.1 eV for each of its atoms, and seldom by over 0.3. Alloys and other metal-rich compounds of W are left out in r²SCAN+U, and one of them might lower the mixture."]}, "run_times": {"this_property": ["HSE06 single point with band energies (29 atoms, 30 k-points, bands at 7 k-points): 67 s on 32 vCPUs (Intel Xeon).", "r²SCAN+U single point with independent-particle optics (29 atoms, 120 k-points, 60-point k-mesh for the optics, 255 bands, k·p interpolation between the k-points): 2.7 min on 16 vCPUs (Intel Xeon).", "r²SCAN+U single point with independent-particle optics (29 atoms, 120 k-points, 1 k-point for the optics, 92 empty bands): 2.4 min on 16 vCPUs (Intel Xeon).", "Together these used 1.9 vCPU-hours."]}}